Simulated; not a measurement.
{"formula": "Mg4Pd2InAl", "space_group": "P-6m2", "property": "plasma frequency and Fermi velocity", "method": {"name": "r²SCAN", "program": "The DFT code and BoltzTraP2 26.3.1", "known_error": "In our tests on 28 metals, its plasma frequencies missed the measured ones by 13% in the median and were mostly too high, most of all in the magnets Fe and FeSn, at 1.7 and 2.6 times the measured."}, "notes": ["BoltzTraP2 interpolated the bands from 680 irreducible k-points. The sums over the Fermi surface are at 300 K, without spin–orbit coupling. The plasma frequency is Drude's, unscreened. All electrons are taken to have one mean free path λ, which isn't calculated. Correlations that make electrons heavier are left out."], "values": {"plasma_frequency_eV": 6.04, "rms_fermi_velocity_1e5_m_per_s": 9.12, "resistivity_times_mean_free_path_1e-16_ohm_m2": 13.1, "lowest_plasma_frequency_eV": 4.35, "highest_plasma_frequency_eV": 6.73, "resistivity_times_mean_free_path_along_best_axis_1e-16_ohm_m2": 11.1, "resistivity_times_mean_free_path_along_worst_axis_1e-16_ohm_m2": 20.5}, "structure": {"cell": {"a": 4.528, "c": 8.536}, "sites": [["Mg", "2g", 0, 0, 0.3326], ["Mg", "2h", "1/3", "2/3", 0.1732], ["Pd", "1a", 0, 0, 0], ["Pd", "1d", "1/3", "2/3", 0.5], ["In", "1e", "2/3", "1/3", 0], ["Al", "1f", "2/3", "1/3", 0.5]], "relaxed_in": "r²SCAN", "starting_structure": "a calculated one from the Open Quantum Materials Database"}, "ground_state": {"method": "r²SCAN", "program": "dft", "energy_above_hull_meV_per_atom": 54, "magnetic_order": "none"}, "notes_on_the_results": {"notes": ["The plasma frequency is 6.73 eV in the ab plane and 4.35 along c, with a root mean square of 6.04. On their own k-mesh, these sums have 0.32 states per eV and atom at the Fermi level.", "The resistivity times λ is 11.1 × 10⁻¹⁶ Ω m² in the ab plane and 20.5 along c, with a harmonic mean of 13.1."]}, "run_times": {"this_property": ["r²SCAN single point with band energies, 2 runs (8 atoms, 405 k-points): 22 s (bands at 56 k-points) and 39 s (bands at 135 k-points) on 4 vCPUs (Intel Xeon).", "r²SCAN single point with band energies, 5 runs (8 atoms, 405 k-points): from 6 s to 30 s (both of those: bands at 320 k-points) on 16 vCPUs, summing to 78 s.", "BoltzTraP2, band interpolation and Boltzmann transport, 4 runs (8 atoms, 6 bands): from 13 s (135 irreducible k-points) to 22 s (680 irreducible k-points) on 4 vCPUs (AMD EPYC), summing to 67 s.", "Together these used 29 vCPU-minutes."]}}